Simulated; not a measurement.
{"formula": "Mo2N", "space_group": "I4_1/amd", "property": "surface energy and work function", "of": {"face": "(0 0 1)", "termination": "Mo, with N at 0.11 Å beneath it as cut"}, "method": {"name": "r²SCAN on a slab", "program": "dft", "known_error": "In our r²SCAN tests, work functions were 0.2 eV too low on average and up to 0.7 (37 faces of 16 crystals), and five elements' mean surface energies within 21% of measurement; compounds' are untested."}, "notes": ["The surface stress is rough: in our test on one face of a metal, it went from 0.8 to 1.9 N/m with the mesh and the thickness.", "The cut breaks 44.2 Mo–Mo (2.76 to 3.06 Å) and 11.0 Mo–N (2.09 Å) bonds per nm², for the two new faces together.", "The slab is bare and stoichiometric. A learned potential (PET-OMat) chose its cut and starting positions, from which r²SCAN relaxed it, with its middle held. A reconstruction may have been missed, and no other thickness was tried.", "The remaining notes are on the crystal's structure and ground state.", "A real form can lie above another if it is made at high pressure or temperature. DFT can also misrank two forms, as r²SCAN puts rutile above anatase, and hcp Co above bcc."], "caution": "The crystal's structure or ground state is in some doubt; see the notes after the results.", "values": {"surface_energy_J_per_m2": 1.96, "work_function_eV": 3.68, "tensile_surface_stress_averaged_over_directions_N_per_m": 8.0, "outer_atoms_move_out_from_slab_middle_A": {"Mo": -0.12}}, "measured": ["Measured on Mo2N (phase not stated): work function 5.33 eV."], "structure": {"origin_choice": 2, "cell": {"a": 4.256, "c": 7.92}, "sites": [["Mo", "8e", 0, 0.25, 0.1389], ["N", "4a", 0, 0.75, 0.125]], "relaxed_in": "r²SCAN", "starting_structure": "a measured one from the Crystallography Open Database", "slab": {"atoms": 24, "thickness_A": 15.8, "surface_cell": {"a": 4.26, "b": 4.26, "gamma": 90.0}}}, "ground_state": {"method": "r²SCAN", "program": "dft", "energy_above_hull_meV_per_atom": 44, "magnetic_order": "none"}, "notes_on_the_results": {"notes": ["The remaining notes are on the crystal's structure and ground state.", "Another structure of this formula, one built by analogy with a form of Tc₂N, in space group P6_3/mmc, lies 25 meV per atom below the crystal."]}, "run_times": {"this_property": ["The learned potential PET-OMat, first guess at the structure, which DFT may not use (6 atoms): 10 s on 4 vCPUs (AMD EPYC).", "The learned potential PET-OMat, screening and relaxations of candidate slabs, 3 runs (at most 112 atoms): from 36 s (1 face) to 2.9 min (12 faces) on 16 vCPUs, summing to 4.2 min.", "r²SCAN relaxation in a fixed cell, 3 runs (cell with vacuum): from 2.7 min (24 atoms, 81 k-points, 5 steps) to 4.0 min (30 atoms, 64 k-points, 6 steps) on 16 vCPUs, summing to 9.7 min.", "r²SCAN single point, 3 runs (cell with vacuum): from 38 s (24 atoms, 169 k-points) to 72 s (30 atoms, 121 k-points) on 16 vCPUs (Intel Xeon), summing to 2.5 min.", "r²SCAN single point, 3 runs (6 atoms): from 12 s (2,662 k-points) to 23 s (3,042 k-points) on 4 vCPUs (AMD EPYC), summing to 56 s.", "Together these used 4.5 vCPU-hours.", "These runs were for 3 cuts of its faces together."]}}